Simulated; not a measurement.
{"formula": "(C6H10N2)(ClO4)2", "space_group": "P-1", "property": "Bader charges", "method": {"name": "r²SCAN+rVV10, with Bader's analysis of the density", "program": "our DFT code", "known_error": "In our tests on over 100 crystals, our DFT code's and VASP's mean charges of an element differed by 0.01 e in the median, and by about 0.3 e at most, in perchlorates, where our DFT code's match a calculation with all the electrons."}, "notes": ["Sites are numbered by element in the order of the structure's list, and are given only where an element's atoms differ by 0.05 e or more.", "A Bader charge is not an oxidation state: in a salt it's usually smaller, and in an alloy it also counts how the atoms share the space.", "Our own script averages the atoms' charges, and gives any maximum of the density on a bond between two like atoms of a non-metal or metalloid to those atoms.", "The remaining notes are on the crystal's structure and ground state.", "In a crystal of molecules, the gap in r²SCAN+rVV10 was typically 35 to 45% narrower than by G₀W₀ in our tests."], "values": {"mean_charges_e": {"C": 0.09, "H": 0.36, "O": -1.06, "N": -1.17, "Cl": 3.34}, "charges_of_unlike_sites_e": {"C1": 0.02, "C2": 0.01, "C3": 0.25, "H1": 0.11, "H2": 0.13, "H3": 0.51, "H4": 0.52, "H5": 0.51}, "mean_basin_volumes_Å3": {"C": 10.2, "H": 3.8, "O": 16.3, "N": 12.1, "Cl": 5.3}}, "structure": {"cell": {"a": 5.017, "b": 7.108, "c": 8.581, "alpha": 104.02, "beta": 102.3, "gamma": 108.97}, "sites": [["C", "2i", 0.1113, 0.2081, 0.1091], ["C", "2i", 0.14, 0.8655, 0.0309], ["C", "2i", 0.2463, 0.0725, 0.1377], ["H", "2i", 0.1993, 0.3695, 0.1942], ["H", "2i", 0.2467, 0.7613, 0.0567], ["H", "2i", 0.3279, 0.7183, 0.7168], ["H", "2i", 0.4138, 0.9606, 0.6991], ["H", "2i", 0.4511, 0.2036, 0.3953], ["O", "2i", 0.1579, 0.8608, 0.4081], ["O", "2i", 0.1644, 0.4835, 0.7783], ["O", "2i", 0.2506, 0.3427, 0.5244], ["O", "2i", 0.3329, 0.2074, 0.7499], ["N", "2i", 0.5064, 0.153, 0.2881], ["Cl", "2i", 0.1466, 0.291, 0.6607]], "relaxed_in": "r²SCAN+rVV10", "starting_structure": "a measured one from the Crystallography Open Database"}, "ground_state": {"method": "r²SCAN+rVV10", "program": "our DFT code", "energy_above_hull_meV_per_atom": 717, "magnetic_order": "none"}, "run_times": {"this_property": ["Our DFT code, r²SCAN+rVV10 single point with Bader charges (28 atoms, 160 k-points): 15 s on 16 vCPUs (AMD EPYC)."]}}